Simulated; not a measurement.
{"formula": "Ta2Co", "space_group": "I4/mcm", "property": "surface energy and work function", "of": {"face": "(1 0 1)", "termination": "Ta, with Co at 0.34 Å beneath it as cut"}, "method": {"name": "r²SCAN on a slab", "program": "dft", "known_error": "In our r²SCAN tests, work functions were 0.2 eV too low on average and up to 0.7 (37 faces of 16 crystals), and five elements' mean surface energies within 21% of measurement; compounds' are untested."}, "notes": ["The slab has no spin, so any moment that Co would take up at the face is left out.", "The surface stress is rough: in our test on one face of a metal, it went from 0.8 to 1.9 N/m with the mesh and the thickness.", "The cut breaks 37.7 Ta–Ta (2.77 to 3.22 Å), 16.8 Ta–Co (2.60 Å) and 4.2 Co–Co (2.48 Å) bonds per nm², for the two new faces together.", "The slab is bare and stoichiometric. A learned potential (PET-OMat) chose its cut and starting positions, from which r²SCAN relaxed it. A reconstruction may have been missed, and no other thickness was tried.", "The values leave out spin–orbit coupling."], "values": {"surface_energy_J_per_m2": 3.02, "work_function_eV": 4.32, "tensile_surface_stress_averaged_over_directions_N_per_m": 2.6, "outer_atoms_move_out_from_slab_middle_A": {"Ta": -0.16}}, "structure": {"cell": {"a": 6.079, "c": 4.965}, "sites": [["Ta", "8h", 0.1614, 0.6614, 0], ["Co", "4a", 0, 0, 0.25]], "relaxed_in": "r²SCAN", "starting_structure": "a measured one from the Crystallography Open Database", "slab": {"atoms": 24, "thickness_A": 15.4, "surface_cell": {"a": 4.96, "b": 4.96, "gamma": 75.5}}}, "ground_state": {"method": "r²SCAN", "program": "dft", "energy_above_hull_meV_per_atom": 0, "magnetic_order": "none"}, "run_times": {"this_property": ["The learned potential PET-OMat, first guess at the structure, which DFT may not use (6 atoms): 12 s on 4 vCPUs (AMD EPYC).", "The learned potential PET-OMat, screening and relaxations of candidate slabs, 3 runs (at most 112 atoms): from 31 s (1 face) to 2.2 min (13 faces) on 16 vCPUs (AMD EPYC), summing to 3.5 min.", "r²SCAN relaxation in a fixed cell, 3 runs (cell with vacuum): from 2.2 min (24 atoms, 64 k-points, 5 steps) to 4.9 min (24 atoms, 64 k-points, 6 steps) on 16 vCPUs, summing to 10 min.", "r²SCAN single point, 3 runs (cell with vacuum): from 40 s (24 atoms, 121 k-points) to 2.0 min (30 atoms, 77 k-points) on 16 vCPUs, summing to 3.4 min.", "r²SCAN single point, 3 runs (6 atoms): from 79 s (1,936 k-points) to 2.7 min (2,156 k-points) on 4 vCPUs (Intel Xeon), summing to 5.3 min.", "Together these used 5.0 vCPU-hours.", "These runs were for 3 cuts of its faces together."]}}